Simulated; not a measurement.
{"formula": "Ni2S", "space_group": "C2/c", "property": "relaxed structure and formation energy", "method": {"name": "r²SCAN", "program": "dft", "known_error": "On compounds other than oxides and halides in our tests, it missed measured formation enthalpies by 0.06 eV per atom and volumes by 1.6% on average. Its competing phases and elements may have used any of our builds. Put on one zero, their energies agreed within 0.13 meV per atom in nine of ten, but about one magnetic run in fifty ended in another state."}, "notes": ["A learned potential took the relaxation's first steps, and DFT finished it. No distortion of lower symmetry was looked for, except any that an order of spins or orbitals brings, so the crystal may be unstable against one.", "The hull is built from a list of measured and predicted phases of these elements, in the same method. Most of those were relaxed by a learned potential and then loosely by DFT, which in a few left the potential's cell as it was.", "In our tests the cohesive energies of 22 transition metals missed by 0.4 eV per atom on average, and a compound carries its elements' errors in proportion.", "The states at the Fermi level are averaged over about 0.1 eV.", "The formation energy is relative to ferromagnetic fcc Ni and orthorhombic S₈."], "structure": {"cell": {"a": 4.003, "b": 6.855, "c": 5.665, "beta": 95.06}, "sites": [["Ni", "8f", 0.2494, 0.0843, 0.1023], ["S", "4e", 0, 0.8409, 0.25]], "relaxed_in": "r²SCAN", "before_relaxation": {"source": "a calculated one from the Alexandria database", "space_group": "C2/c", "cell": {"a": 4.02, "b": 6.927, "c": 5.711, "beta": 94.62}, "sites": [["Ni", "8f", 0.2484, 0.0846, 0.1019], ["S", "4e", 0, 0.8403, 0.25]]}}, "values": {"formation_energy_eV_per_atom": -0.262, "energy_above_hull_meV_per_atom": 98, "cohesive_energy_eV_per_atom": 4.35, "band_gap_eV": 0.0, "states_at_fermi_level_per_eV_per_atom": 0.6, "unenhanced_sommerfeld_coefficient_mJ_per_K2_per_mol_of_atoms": 1.41, "density_g_per_cm3": 6.41, "volume_Å3_per_atom": 12.9, "magnetic_order": "none", "dimensions_of_bonding": 3, "is_polar": false, "nearest_neighbours_Å": {"Ni–S": 2.15}, "neighbours": {"Ni": "3 S (1 at 2.15, 1 at 2.16 and 1 at 2.21 Å) and 5 Ni at 2.50 to 2.72 Å", "S": "6 Ni (2 at 2.15, 2 at 2.16 and 2 at 2.21 Å)"}, "lowest_mixture_of_other_formulas": [{"formula": "Ni3S2", "space_group": "R32", "share_of_atoms": 0.833, "formation_energy_eV_per_atom": -0.432, "structure_is_from": "the Materials Project"}, {"formula": "Ni", "share_of_atoms": 0.167}], "energy_above_that_mixture_meV_per_atom": 98}, "notes_on_the_results": {"notes": ["Through its 3 S, Ni shares edges with 2 Ni, and corners with 11 Ni (Ni–S–Ni 71 to 153°).", "Another structure of this formula, one from Alexandria in space group Cmc2_1, lies 28 meV per atom below the crystal. That structure has a formation energy of −0.289 eV per atom and 12.9 Å³ per atom, and is listed with 6 atoms in its primitive cell. On its own mesh of k-points, that structure's gap is zero in r²SCAN (a full calculation may find another magnetic order, and a gap that differs by about 1 eV).", "No lower state came from starting with parallel or opposed spins."]}, "run_times": {"relaxation_and_ground_state": ["The learned potential PET-OMat, first guess at the structure, which DFT may not use (6 atoms): 14 s on 4 vCPUs (AMD EPYC).", "r²SCAN single point, 8 runs (6 atoms): from 11 s (420 k-points, light settings) to 33 s (420 k-points, spin-polarised, light settings) on 4 vCPUs (Intel Xeon), summing to 3.0 min.", "r²SCAN single point, 3 runs (spin-polarised, light settings): from 9 s (6 atoms, 420 k-points) to 11 s (12 atoms, 210 k-points) on 16 vCPUs (Intel Xeon), summing to 31 s.", "r²SCAN relaxation (6 atoms, 540 k-points, 7 steps): 6 s on 16 vCPUs (AMD EPYC).", "r²SCAN single point with band energies (6 atoms, 600 k-points, bands at 804 k-points): 10 s on 16 vCPUs (Intel Xeon).", "Together these used 25 vCPU-minutes."]}}